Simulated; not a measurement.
{"formula": "ScRhPtIn", "space_group": "I-4m2", "property": "electric field gradients and quadrupole couplings", "method": {"name": "r²SCAN", "program": "dft", "known_error": "These runs use's own PAW data, which differ from the ground state's."}, "notes": ["The gradients are for atoms at rest. Vzz is the tensor's principal value of largest size. A coupling is the size of eQVzz/h, for the isotope's tabulated quadrupole moment Q (Stone, IAEA, INDC(NDS)-0833, 2021).", "Spin–orbit coupling is left out, which can move the gradients at and beside Pt and In. In our tests it moved some heavy elements' by next to nothing, and Bi's in Bi₂Se₃ by over half.", "We haven't compared a gradient at Pt with measurement, so the known error doesn't cover it."], "caution": "Some of these results are doubtful; see the notes after them.", "structure": {"cell": {"a": 4.307, "c": 7.252}, "sites": [["Sc", "2a", 0, 0, 0], ["Rh", "2c", 0, 0.5, 0.25], ["Pt", "2d", 0, 0.5, 0.75], ["In", "2b", 0, 0, 0.5]], "relaxed_in": "r²SCAN", "starting_structure": "a calculated one from the Alexandria database"}, "values": {"sites": {"Sc": {"Vzz_1e21_V_per_m2": -0.87, "asymmetry": 0.0, "isotope": "45Sc", "quadrupole_coupling_size_MHz": 4.63, "highest_NQR_line_MHz": 0.992}, "Rh": {"Vzz_1e21_V_per_m2": 1.34, "asymmetry": 0.0}, "Pt": {"Vzz_1e21_V_per_m2": 8.57, "asymmetry": 0.0, "Vzz_axis": "along c"}, "In": {"Vzz_1e21_V_per_m2": -1.44, "asymmetry": 0.0, "isotope": "115In", "quadrupole_coupling_size_MHz": 26.8, "highest_NQR_line_MHz": 4.47}}}, "ground_state": {"method": "r²SCAN", "program": "dft", "energy_above_hull_meV_per_atom": 2, "magnetic_order": "none"}, "notes_on_the_results": {"notes": ["By Löwdin's projections in the DFT code, Pt's d orbitals hold 9.02 electrons, and dxy + dx²−y² − (dxz + dyz)/2 − dz² is −0.04, with z along the axis of Vzz. These counts move charge from anions to cations, so they compare only between sites with like neighbours, and to about 0.03 electron. A positive imbalance makes Vzz more positive, but uneven p orbitals, which aren't counted, often outweigh it.", "The gradient at Pt is what is left of large parts that cancel.", "At Sc, Rh and In, a coarser mesh of k-points may change the gradient by up to a quarter, or by 0.04 × 10²¹ V/m² where it is small."]}, "run_times": {"this_property": ["r²SCAN single point with electric field gradients (4 atoms, 16,000 k-points): 2.7 min on 4 vCPUs (Intel Xeon).", "r²SCAN single point with electric field gradients on a coarser k-mesh as a check (4 atoms, 19×19×19 k-mesh): 41 s on 4 vCPUs (Intel Xeon).", "r²SCAN single point (4 atoms, 3,456 k-points): 34 s on 4 vCPUs (AMD EPYC).", "Together these used 16 vCPU-minutes."]}}